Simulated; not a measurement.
{"formula": "Hf2Se3", "space_group": "C2/m", "property": "band gap", "method": {"name": "HSE06, without phonons or spin–orbit coupling", "program": "dft", "known_error": "In our tests HSE06 closed several narrow gaps, of up to 0.3 eV, and an optical one of 0.75 eV. A zero can also be false where the real crystal has a lower symmetry."}, "notes": ["The calculation keeps the crystal's symmetry, so it could miss a gap that needs orbitals or charges to order, or atoms to pair."], "values": {"band_gap_eV": 0.0}, "structure": {"cell": {"a": 6.463, "b": 11.173, "c": 6.591, "beta": 108.98}, "sites": [["Hf", "2a", 0, 0, 0], ["Hf", "2d", 0, 0.5, 0.5], ["Hf", "4g", 0, 0.3277, 0], ["Se", "4i", 0.245, 0, 0.7479], ["Se", "8j", 0.2497, 0.3303, 0.7368]], "relaxed_in": "r²SCAN", "starting_structure": "a calculated one from the Alexandria database"}, "ground_state": {"method": "r²SCAN", "program": "dft", "energy_above_hull_meV_per_atom": 37, "band_gap_eV": 0.0, "band_gap_with_spin_orbit_eV": 0.0, "magnetic_order": "none"}, "notes_on_the_results": {"notes": ["The remaining notes are on the crystal's structure and ground state.", "Another structure of this formula, one from the Materials Project in space group Cc, lies 19 meV per atom below the crystal."]}, "run_times": {"this_property": ["HSE06 single point with band energies (10 atoms, 84 k-points, bands at 9 k-points): 49 s on 16 vCPUs (AMD EPYC)."]}}